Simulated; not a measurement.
{"what": "Decomposition of Ni(iPr-dad)2 in the gas", "formula": "NiC16H32N4", "abbreviations": {"iPr-dad": "1,4-diisopropyl-1,4-diazabutadiene, C8H16N2"}, "about": "The first step by which one uncharged molecule falls into two, in the gas, which competes with atomic layer deposition. Routes of several steps, chains of radicals, reactions between molecules and those on surfaces weren't searched, and any of them can be far faster. The molecule is a precursor, a co-reactant or a possible by-product of a cycle that deposits a conductor, and may never have been made. Formulas show which atoms are joined, and no multiple bonds.", "method": {"program": "The DFT code, in Gaussian basis sets, with all electrons and scalar relativity (X2C), but for the values that are marked as in plane waves.", "search": "The learned potential OrbMol-v2 searched each species' shapes, conformers and spins. It also ranked the breaking of every bond outside a ring, and the usual eliminations, in which an atom or group moves through a ring of up to six to another that then leaves. It sought the saddles of up to six with low products. DFT followed the loss of each ligand from a metal, and what the potential found likeliest of the rest. Retro-ene steps, those that break two bonds of a ring, and most within one alkyl group weren't searched.", "structures": "The lowest few forms of each low spin, and the saddles, were relaxed in PBE0-D3(BJ), which also gave the harmonic vibrations. That used x2c-TZVPPall on C and H, and the energies' basis on other atoms.", "energies": "Single points on those structures, each with a search for lower electronic states, in x2c-TZVPPall (quadruple zeta from K on) with added diffuse functions, and with no counterpoise correction. Open shells are unrestricted, and so is a singlet where that lowers it. Each species has the spin that is lowest in ωB97M-V, which is the main method, and a saddle has the molecule's. ωB97M(2) is a double hybrid, which can fail badly for a partly filled d shell.", "plane_waves": "Four functionals that are used on metals' surfaces are shown for comparison, and enter no rate. They are PAW single points on the same structures and spins, with 10 Å or more between periodic images, and cutoffs centred on 510 or 570 eV. RPBE has no dispersion, and optB88-vdW is close kin to rev-vdW-DF2, so their agreement shows little.", "thermal_terms": "An ideal gas of rigid rotors with unscaled harmonic vibrations, in one conformer. The entropy of modes under about 100 cm⁻¹ is damped by Grimme's formula. All the methods share these terms, and the spin–orbit shift.", "charges_and_bond_orders": "Intrinsic charges come from the DFT code's own form of intrinsic atomic orbitals, and bond orders are Wiberg–Mayer indices in similar orbitals.", "rates": "A channel with a saddle has transition-state theory's rate, with no tunnelling. One without is a rough ceiling, as no path was calculated: the equilibrium constant, times the rate at which its products would rejoin at every collision of hard spheres 5 Å across. That ceiling and kT/h cap every channel. A barrier to rejoining, a change of spin or the need to line up can make the real rate lower by powers of ten. Each is then slowed to 100 Pa of N2 by Lindemann and Hinshelwood's formula, with strong collisions and harmonic states. They're forward rates alone, and an error of 10 kJ/mol changes one 8-fold at 300 °C. The shared entropies' error can be tenfold too, and isn't in the spread."}, "check_against_measurements": "On 25 measured binding enthalpies of neutral ligands (mostly CO on transition metals, and amines and ethers on group 13), ωB97M-V is off by a mean of 13 kJ/mol (12%), and misses the marks that were set beforehand. On 36 measured main-group bond enthalpies (nearly all to H, halogens or alkyls, and none of them to Ga or In), ωB97M-V is off by a mean of 10 kJ/mol (3.1%), and passes the marks that were set beforehand. Those had too few cases like this molecule's fastest channel to check it. Against 5 measured rates of silanes' and aluminium alkyls' eliminations at high pressure, the rates were off by a mean factor of 18.1 in ωB97M-V, 19.8 in PBE0-D3(BJ) and 86.0 in r²SCAN-D4. As free-energy barriers, in ωB97M-V, 8 differences between them of over 0.2 eV (0.68 on average) were 29% off, and 100% had the right sign. So ωB97M-V missed our pass mark (tenfold, with differences under 50% off and 85% right in sign). No transition metal's rate was checked, nor the slowing at low pressure.", "searched": {"starts_of_the_molecule": 106, "channels_ranked_by_the_learned_potential": 7, "saddles_sought": 1, "saddles_that_it_found": 1}, "doubts": ["Some of these results are doubtful; see the notes after them."], "channels": [{"reaction": "Ni(iPr-dad)2 → Ni(iPr-dad) + iPr-dad", "how": "a ligand leaves the metal", "products_less_the_molecule": {"enthalpy_at_298_K_kJ_per_mol": {"ωB97M-V": 241.4, "PBE0-D3(BJ)": 254.1, "r²SCAN-D4": 286.6, "ωB97M(2)": 223.3}, "agreement": "They agree on its sign, and span 63 kJ/mol, or 26% of ωB97M-V's.", "the_same_in_plane_waves": {"rev-vdW-DF2": 275.4, "r²SCAN+rVV10": 289.7, "optB88-vdW": 282.2, "RPBE": 169.9}, "PBE0-D3(BJ)_entropy_at_298_K_and_1_bar_J_per_mol_K": 229}, "spin": "Reaching the products' lowest spins needs a change of spin, whose crossing wasn't calculated.", "ceiling_on_the_forward_rate_at_300_°C": {"log10_per_s_in_100_Pa_of_N2": {"ωB97M-V": -0.3, "PBE0-D3(BJ)": -1.5, "r²SCAN-D4": -4.4, "ωB97M(2)": 1.3}, "in_ωB97M-V": {"at_high_pressure": {"log10_per_s": -0.3, "Arrhenius_energy_kJ_per_mol": 240, "log10_of_the_prefactor_per_s": 21.5}, "log10_of_the_share_of_10_Pa_of_this_reactant_that_this_step_alone_would_split_at_equilibrium": -3.0}}}, {"reaction": "Ni(iPr-dad)2 → Ni(CH3CH(CH3)NCHCHNCHCH3)(iPr-dad) + CH3", "how": "a covalent bond breaks", "products_less_the_molecule": {"enthalpy_at_298_K_kJ_per_mol": {"ωB97M-V": 220.7, "PBE0-D3(BJ)": 214.8, "r²SCAN-D4": 201.4, "ωB97M(2)": 226.4}, "agreement": "They agree on its sign, and span 25 kJ/mol, or 11% of ωB97M-V's.", "the_same_in_plane_waves": {"rev-vdW-DF2": 237.5, "r²SCAN+rVV10": 203.7, "optB88-vdW": 230.4, "RPBE": 193.5}, "PBE0-D3(BJ)_entropy_at_298_K_and_1_bar_J_per_mol_K": 171}, "ceiling_on_the_forward_rate_at_300_°C": {"log10_per_s_in_100_Pa_of_N2": {"ωB97M-V": -1.0, "PBE0-D3(BJ)": -0.5, "r²SCAN-D4": 0.8, "ωB97M(2)": -1.5}, "in_ωB97M-V": {"at_high_pressure": {"log10_per_s": -1.0, "Arrhenius_energy_kJ_per_mol": 222, "log10_of_the_prefactor_per_s": 19.2}, "log10_of_the_share_of_10_Pa_of_this_reactant_that_this_step_alone_would_split_at_equilibrium": -3.5}}}], "these_channels_together": {"conditions": "10 Pa of the vapour in 100 Pa of N2. In ωB97M-V at 300 °C the fastest is Ni(iPr-dad)2 → Ni(iPr-dad) + iPr-dad, which has only a ceiling. It's for single molecules, with no oligomer counted.", "fastest_of_them_at_300_°C": {"ωB97M-V": "Ni(iPr-dad)2 → Ni(iPr-dad) + iPr-dad", "PBE0-D3(BJ)": "Ni(iPr-dad)2 → Ni(CH3CH(CH3)NCHCHNCHCH3)(iPr-dad) + CH3", "r²SCAN-D4": "Ni(iPr-dad)2 → Ni(CH3CH(CH3)NCHCHNCHCH3)(iPr-dad) + CH3", "ωB97M(2)": "Ni(iPr-dad)2 → Ni(iPr-dad) + iPr-dad"}, "log10_of_the_ceiling_on_the_forward_rate_per_s": {"100 °C": {"ωB97M-V": -11.6, "PBE0-D3(BJ)": -11.0, "r²SCAN-D4": -9.1, "ωB97M(2)": -9.6}, "200 °C": {"ωB97M-V": -4.8, "PBE0-D3(BJ)": -4.6, "r²SCAN-D4": -3.1, "ωB97M(2)": -3.0}, "300 °C": {"ωB97M-V": -0.2, "PBE0-D3(BJ)": -0.4, "r²SCAN-D4": 0.8, "ωB97M(2)": 1.3}, "400 °C": {"ωB97M-V": 3.0, "PBE0-D3(BJ)": 2.6, "r²SCAN-D4": 3.5, "ωB97M(2)": 4.3}}, "spread_across_methods_in_powers_of_ten": {"100 °C": 2.5, "200 °C": 1.8, "300 °C": 1.7, "400 °C": 1.7}, "°C_at_which_the_ceiling_on_the_forward_rate_reaches_0.01_per_s": {"ωB97M-V": 255, "PBE0-D3(BJ)": 260, "r²SCAN-D4": 225, "ωB97M(2)": 220}, "°C_at_which_Ni(iPr-dad)2 → Ni(iPr-dad) + iPr-dad_alone_would_split_1%_of_10_Pa_of_its_reactant_at_equilibrium": {"ωB97M-V": 355, "PBE0-D3(BJ)": 390, "r²SCAN-D4": 470, "ωB97M(2)": 310}}, "species": [{"species": "Ni(iPr-dad)2", "spin_in_ωB97M-V": "broken-symmetry singlet", "spins_relaxed_in_DFT": ["singlet", "triplet", "quintet"], "other_low_spins'_electronic_energies_over_it_kJ_per_mol": {"broken-symmetry triplet": {"ωB97M-V": 23.9, "PBE0-D3(BJ)": 22.8, "r²SCAN-D4": 32.7, "ωB97M(2)": 37.4}, "quintet": {"ωB97M-V": 48.2, "PBE0-D3(BJ)": 47.3, "r²SCAN-D4": 66.8, "ωB97M(2)": 74.4}}, "in_PBE0-D3(BJ)": {"ligands": [{"ligand": "iPr-dad", "count": 1, "distances_Å": {"Ni–N": [1.985, 1.988]}, "summed_bond_order": 0.76, "intrinsic_charge_e": -0.55}, {"ligand": "iPr-dad", "count": 1, "distances_Å": {"Ni–N": [1.973, 2.0]}, "summed_bond_order": 0.77, "intrinsic_charge_e": -0.55}], "centre's_charge_e": {"intrinsic": 1.1, "Bader": 1.05}, "dipole_moment_D": 0.1, "highest_filled_level_eV": -4.38, "orbital_gap_eV": 2.81, "zero_point_energy_kJ_per_mol": 1226.6, "entropy_at_298_K_J_per_mol_K": 709, "atoms_Å": "Ni 0.000 0.000 0.000; C -2.752 -1.923 2.259; H -3.320 -2.522 1.546; H -3.066 -0.882 2.151; H -3.005 -2.255 3.268; C -1.253 -2.044 2.010; H -0.972 -3.101 2.128; C -0.473 -1.222 3.017; H -0.708 -1.541 4.034; H 0.600 -1.321 2.861; H -0.727 -0.165 2.921; N -0.929 -1.627 0.655; C -1.248 -2.442 -0.334; H -1.681 -3.422 -0.150; C -1.007 -1.984 -1.638; H -1.246 -2.596 -2.505; N -0.483 -0.780 -1.763; C -0.302 -0.249 -3.105; H 0.119 -1.041 -3.741; C -1.642 0.171 -3.697; H -1.515 0.543 -4.716; H -2.084 0.967 -3.093; H -2.343 -0.665 -3.720; C 0.665 0.919 -3.085; H 0.806 1.316 -4.092; H 1.635 0.622 -2.689; H 0.279 1.718 -2.449; C -1.992 2.771 -0.538; H -2.354 1.760 -0.739; H -2.855 3.432 -0.439; H -1.403 3.098 -1.397; C -1.157 2.781 0.731; H -0.778 3.799 0.894; C -1.999 2.386 1.936; H -2.400 1.380 1.796; H -2.837 3.074 2.067; H -1.400 2.390 2.848; N -0.027 1.882 0.594; C 1.175 2.322 0.928; H 1.332 3.342 1.268; C 2.238 1.411 0.818; H 3.257 1.696 1.069; N 1.950 0.199 0.397; C 3.015 -0.776 0.265; H 3.958 -0.305 0.577; C 3.157 -1.219 -1.183; H 2.216 -1.642 -1.540; H 3.420 -0.376 -1.824; H 3.938 -1.977 -1.276; C 2.755 -1.972 1.168; H 3.545 -2.717 1.053; H 2.719 -1.669 2.215; H 1.801 -2.435 0.910"}}, {"species": "Ni(iPr-dad)", "spin_in_ωB97M-V": "triplet", "spins_relaxed_in_DFT": ["singlet", "triplet", "quintet"], "other_low_spins'_electronic_energies_over_it_kJ_per_mol": {"broken-symmetry singlet": {"ωB97M-V": 2.6, "PBE0-D3(BJ)": 3.5, "r²SCAN-D4": 4.3, "ωB97M(2)": 4.7}}, "in_PBE0-D3(BJ)": {"ligands": [{"ligand": "iPr-dad", "count": 1, "distances_Å": {"Ni–N": [1.904, 1.904]}, "summed_bond_order": 0.9, "intrinsic_charge_e": -0.58}], "centre's_charge_e": {"intrinsic": 0.58, "Bader": 0.58}, "atoms_Å": "Ni 0.000 0.000 0.000; C -1.685 3.251 -0.281; H -1.982 2.490 -1.008; H -2.520 3.943 -0.150; H -0.838 3.799 -0.697; C -1.304 2.593 1.039; H -1.002 3.381 1.742; C -2.483 1.843 1.636; H -2.800 1.043 0.960; H -3.335 2.508 1.792; H -2.212 1.390 2.591; N -0.192 1.693 0.849; C 1.018 2.034 1.273; H 1.177 2.972 1.801; C 2.090 1.161 1.038; H 3.091 1.413 1.382; N 1.862 0.021 0.399; C 2.954 -0.875 0.106; H 3.835 -0.554 0.679; C 3.302 -0.819 -1.376; H 2.440 -1.124 -1.976; H 3.573 0.196 -1.671; H 4.135 -1.486 -1.610; C 2.594 -2.289 0.530; H 3.410 -2.983 0.321; H 2.364 -2.329 1.595; H 1.711 -2.633 -0.019"}}, {"species": "iPr-dad", "spin_in_ωB97M-V": "singlet", "in_PBE0-D3(BJ)": {"bond_lengths_Å": {"C–H": [1.09, 1.1], "C–C": [1.46, 1.52], "C–N": [1.26, 1.45]}, "atoms_Å": "C 0.000 0.000 0.000; H -0.329 -0.818 -0.644; H -0.867 0.374 0.546; H 0.720 -0.391 0.721; C 0.634 1.101 -0.836; H 0.945 1.921 -0.168; C 1.852 0.591 -1.589; H 2.309 1.386 -2.179; H 1.564 -0.214 -2.267; H 2.597 0.207 -0.889; N -0.340 1.572 -1.796; C -0.687 2.786 -1.750; H -0.289 3.503 -1.020; C -1.667 3.313 -2.698; H -2.065 2.596 -3.428; N -2.014 4.527 -2.653; C -2.986 4.999 -3.614; H -3.296 4.180 -4.283; C -2.351 6.100 -4.448; H -1.482 5.727 -4.993; H -2.023 6.918 -3.803; H -3.070 6.492 -5.170; C -4.206 5.508 -2.863; H -4.664 4.712 -2.275; H -4.950 5.892 -3.564; H -3.920 6.313 -2.184"}}, {"species": "Ni(CH3CH(CH3)NCHCHNCHCH3)(iPr-dad)", "spin_in_ωB97M-V": "broken-symmetry doublet", "spins_relaxed_in_DFT": ["doublet", "quartet"], "other_low_spins'_electronic_energies_over_it_kJ_per_mol": {"quartet": {"ωB97M-V": 19.3, "PBE0-D3(BJ)": 18.9, "r²SCAN-D4": 28.4, "ωB97M(2)": 30.7}}, "in_PBE0-D3(BJ)": {"ligands": [{"ligand": "iPr-dad", "count": 1, "distances_Å": {"Ni–N": [1.97, 1.986]}, "summed_bond_order": 0.77, "intrinsic_charge_e": -0.54}, {"ligand": "CH3CH(CH3)NCHCHNCHCH3", "count": 1, "distances_Å": {"Ni–N": [1.93, 2.074]}, "summed_bond_order": 0.68, "intrinsic_charge_e": -0.58}], "centre's_charge_e": {"intrinsic": 1.12, "Bader": 1.08}, "atoms_Å": "Ni 0.000 0.000 0.000; C -1.859 2.933 -0.354; H -2.158 1.999 -0.834; H -2.738 3.573 -0.264; H -1.133 3.431 -0.998; C -1.261 2.646 1.014; H -0.932 3.595 1.460; C -2.295 2.016 1.937; H -2.642 1.068 1.522; H -3.157 2.676 2.056; H -1.869 1.823 2.922; N -0.111 1.775 0.883; C 1.020 2.109 1.466; H 1.127 3.048 2.005; C 2.085 1.199 1.353; H 3.057 1.399 1.797; N 1.848 0.093 0.674; C 2.885 -0.916 0.585; H 3.838 -0.469 0.899; C 3.021 -1.394 -0.850; H 2.080 -1.836 -1.186; H 3.263 -0.565 -1.516; H 3.804 -2.149 -0.936; C 2.567 -2.077 1.518; H 3.340 -2.846 1.455; H 2.500 -1.737 2.552; H 1.610 -2.526 1.243; C -0.579 -1.060 3.194; H -1.212 -0.570 3.940; H -0.011 -1.830 3.725; H 0.116 -0.328 2.786; C -1.408 -1.663 2.125; H -2.161 -2.400 2.417; N -1.292 -1.361 0.884; C -2.077 -1.915 -0.103; H -2.849 -2.634 0.143; C -1.808 -1.497 -1.376; H -2.396 -1.899 -2.202; N -0.845 -0.604 -1.627; C -0.595 -0.252 -3.012; H -1.558 -0.047 -3.506; C 0.245 1.009 -3.079; H 0.441 1.292 -4.115; H 1.206 0.847 -2.583; H -0.254 1.839 -2.580; C 0.084 -1.390 -3.767; H 0.218 -1.136 -4.822; H -0.504 -2.307 -3.711; H 1.066 -1.593 -3.335"}}, {"species": "CH3", "spin_in_ωB97M-V": "doublet", "in_PBE0-D3(BJ)": {"bond_lengths_Å": {"C–H": [1.08]}, "atoms_Å": "C 0.000 0.000 0.000; H 0.208 0.568 0.894; H -0.318 -1.029 0.076; H 0.110 0.460 -0.970"}}], "relaxed_again_in_plane_waves": {"method": "From the same search, relaxed in rev-vdW-DF2 with the spin held, and with vibrations by finite differences. Its entropy is harmonic, at 1 bar, with softer modes raised to 50 cm⁻¹.", "species": [{"species": "Ni(iPr-dad)2", "in_rev-vdW-DF2": {"spin": "singlet", "entropy_at_298_K_J_per_mol_K": 722, "wavenumbers_cm⁻¹_(imaginary_as_negative)": "27 34 53 60 66 70 76 92 99 110 128 154 176 191 194 200 204 216 219 236 241 247 252 261 267 282 305 331 348 360 370 382 411 435 450 454 474 476 494 512 517 540 546 562 584 686 688 741 742 824 828 836 845 866 878 899 899 900 906 919 923 925 927 933 942 981 986 1081 1082 1101 1104 1108 1110 1124 1132 1133 1139 1150 1153 1160 1162 1218 1220 1279 1284 1285 1292 1296 1297 1313 1327 1329 1340 1341 1343 1346 1358 1359 1360 1365 1366 1423 1425 1426 1428 1430 1431 1435 1437 1440 1441 1442 1444 1454 1454 1457 1462 1464 1465 1469 1488 2861 2869 2872 2877 2939 2942 2943 2944 2944 2946 2950 2952 3008 3010 3010 3012 3015 3015 3015 3017 3018 3018 3022 3023 3024 3025 3036 3037 3044 3047 3056 3060"}}]}, "notes_on_the_results": {"doubts": ["The fastest channel, Ni(iPr-dad)2 → Ni(iPr-dad) + iPr-dad, needs a change of spin, so its real rate may be lower by many powers of ten.", "In ωB97M-V, Ni(iPr-dad)2 is a mixture of spins (⟨S²⟩ is 1.65, against 0.00 for a pure singlet), and its energy isn't corrected for that.", "In ωB97M-V the broken-symmetry singlet of Ni(iPr-dad) is only 3 kJ/mol higher, which is too little to be sure of its spin.", "In ωB97M-V, Ni(CH3CH(CH3)NCHCHNCHCH3)(iPr-dad) is a mixture of spins (⟨S²⟩ is 1.60, against 0.75 for a pure doublet), and its energy isn't corrected for that.", "In ωB97M-V the quartet of Ni(CH3CH(CH3)NCHCHNCHCH3)(iPr-dad) is only 19 kJ/mol higher, which is too little to be sure of its spin."]}, "run_times": ["search over shapes, conformers and spins, with the learned potential OrbMol-v2, 5 runs (26 to 53 atoms): 96 to 1,018 s each on 16 vCPUs (AMD EPYC, Intel Xeon).", "rev-vdW-DF2 relaxations and vibrations in plane waves, in the DFT code (53 atoms): 3,833 s on 32 vCPUs (AMD EPYC).", "single points in four functionals in plane waves, in the DFT code, 7 runs (49 to 53 atoms): 132 to 656 s each on 32 vCPUs (AMD EPYC, Intel Xeon).", "PBE0-D3(BJ) relaxations and vibrations, in the DFT code, 3 runs (49 to 53 atoms): 2,579 to 3,671 s each on 32 vCPUs (AMD EPYC).", "single points in four functionals, with PBE0's charges and bond orders, in the DFT code, 5 runs (49 to 53 atoms): 498 to 940 s each on 32 vCPUs (AMD EPYC).", "survey of the ways to fall apart, with the learned potential OrbMol-v2 (53 atoms): 201 s on 16 vCPUs (AMD EPYC).", "PBE0-D3(BJ) relaxations and vibrations, in the DFT code (27 atoms): 1,284 s on 16 vCPUs (AMD EPYC).", "single points in four functionals, with PBE0's charges and bond orders, in the DFT code, 2 runs (27 atoms): 458 to 537 s each on 16 vCPUs (AMD EPYC).", "single points in four functionals in plane waves, in the DFT code, 2 runs (26 to 27 atoms): 119 to 156 s each on 16 vCPUs (AMD EPYC).", "PBE0-D3(BJ) relaxations and vibrations, in the DFT code (26 atoms): 125 s on 8 vCPUs (AMD EPYC).", "single points in four functionals, with PBE0's charges and bond orders, in the DFT code (26 atoms): 77 s on 8 vCPUs (AMD EPYC).", "single points in four functionals in plane waves, in the DFT code, in which at least one calculation stopped for want of memory: 28 s on 8 vCPUs (AMD EPYC).", "search over shapes, conformers and spins, with the learned potential OrbMol-v2 (4 atoms): 16 s on 4 vCPUs (AMD EPYC).", "PBE0-D3(BJ) relaxations and vibrations, in the DFT code (4 atoms): 8 s on 4 vCPUs (AMD EPYC).", "single points in four functionals, with PBE0's charges and bond orders, in the DFT code (4 atoms): 8 s on 4 vCPUs (AMD EPYC).", "single points in four functionals in plane waves, in the DFT code (4 atoms): 67 s on 8 vCPUs (AMD EPYC).", "search for a saddle point, with the learned potential OrbMol-v2 (53 atoms): 2,256 s on 16 vCPUs (AMD EPYC)."]}